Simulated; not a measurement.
{"formula": "TaCu2Au3", "space_group": "P4/mmm", "property": "Bader charges", "method": {"name": "r²SCAN, with Bader's analysis of the density", "program": "our DFT code", "known_error": "In our tests on over 100 crystals, our DFT code's and VASP's mean charges of an element differed by 0.01 e in the median, and by about 0.3 e at most, in perchlorates, where our DFT code's match a calculation with all the electrons."}, "notes": ["Sites are numbered by element in the order of the structure's list, and are given only where an element's atoms differ by 0.05 e or more.", "A Bader charge is not an oxidation state: in a salt it's usually smaller, and in an alloy it also counts how the atoms share the space.", "Our own script averages the atoms' charges, and gives any maximum of the density on a bond between two like atoms of a non-metal or metalloid to those atoms.", "Electrons between the atoms, as in an electride, count as an atom's unless the density has a maximum there.", "The values leave out spin–orbit coupling."], "values": {"mean_charges_e": {"Ta": 1.17, "Cu": 0.33, "Au": -0.61}, "charges_of_unlike_sites_e": {"Au1": -0.37, "Au2": -0.73}, "mean_basin_volumes_Å3": {"Ta": 14.4, "Cu": 11.1, "Au": 18.7}}, "structure": {"cell": {"a": 2.927, "c": 10.813}, "sites": [["Ta", "1a", 0, 0, 0], ["Cu", "2g", 0, 0, 0.3442], ["Au", "1d", 0.5, 0.5, 0.5], ["Au", "2h", 0.5, 0.5, 0.184]], "relaxed_in": "r²SCAN", "starting_structure": "a calculated one from the Alexandria database"}, "ground_state": {"method": "r²SCAN", "program": "our DFT code", "energy_above_hull_meV_per_atom": 39, "magnetic_order": "none"}, "run_times": {"this_property": ["Our DFT code, r²SCAN single point with Bader charges (6 atoms, 972 k-points): 22 s on 4 vCPUs (AMD EPYC)."]}}